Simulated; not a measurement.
{"material": "amorphous B₆₄Al₂₀Mg₁₆ oxide", "family": "silicate glasses and oxynitrides", "design": {"base": "B", "second": "Al", "second_percent": 20, "third": "Mg", "third_percent": 16, "fourth": null, "fourth_percent": 0, "nitrogen": 0}, "nominal_atomic_percent": {"Al": 8.26, "B": 26.45, "Mg": 6.61, "O": 58.68}, "method": "One cell of this glass, which learned potentials quenched from the melt and DFT then relaxed. One cell's values scatter about the glass's. Springs kept the hot anions from pairing. So fast a quench leaves more disorder than a real glass has, and the composition may really crystallise or unmix. VASP then calculated the cells in r²SCAN+rVV10 at one k-point, without spin. A cell counts as relaxed if no force is over 0.15 eV/Å. A learned potential proposes how the ions follow a strain or a field, and directions in which it slides are pinned. That can leave one cell's modulus a fifth too high. The moduli are Voigt's averages, an upper bound. Neighbours are counted within 1.32 times the cation's usual distance to its three nearest anions, and their means are over the cations. The mean bond length averages each kind of bond's median. The formation energy is from the elements' crystals and molecules, whose runs had their own cutoff and k-meshes, with no correction. The electrons' responses are plain r²SCAN's. The spectrum is of independent electrons on a finer mesh, with the empty bands raised by HSE06's shift. Tauc's line is fitted where α is 30,000 to 200,000 per cm, and no gap is given where it ends well below the cells' lowest transitions. The index is at 633 nm, from ε∞ in a finite field, with that spectrum's dispersion.", "check_against_measurements": {"summary": "Against measurements on dense films and bulk glasses of oxides and oxynitrides, this method's mean error, and its root-mean-square error in a change, were: density 1% low and 5% (45 cases); Young's modulus 18% low and 21% (29 cases); index 1% high and 3% (34 cases); dielectric constant κ 3% low and 37% (76 cases); Tauc gap 13% low and 23% (31 cases, and 1 with no value). Over amorphous materials of all sorts, they were 1% high and 2% for 50 bond lengths, and 1% high and 13% for 53 coordination numbers. No formation energy or thermal conductivity was compared.", "properties": {"density": {"bar": "met", "least_change_taken_as_resolved": "12%"}, "Young's modulus": {"bar": "missed, with an error in a change of 21% (23% among films), against a bar of 11% and 64% for predicting no change", "least_change_taken_as_resolved": "26%"}, "refractive index": {"bar": "missed, with an error in a change of 4.1% among films, against a bar of 3.5% and 19% for predicting no change", "least_change_taken_as_resolved": "7%"}, "dielectric constant κ": {"bar": "missed, with an error in a change of 37% (45% among films), against a bar of 15% and 90% for predicting no change", "least_change_taken_as_resolved": "57%"}, "Tauc gap": {"bar": "missed, with an error in a change of 23%, against a bar of 9% and 39% for predicting no change", "least_change_taken_as_resolved": "26%"}, "mean bond length": {"bar": "missed, with an error in a change of 2.7% among films, against a bar of 2% and 22% for predicting no change", "least_change_taken_as_resolved": "4%"}, "mean coordination number": {"bar": "missed, with an error in a change of 13% (15% among films), against a bar of 10% and 69% for predicting no change", "least_change_taken_as_resolved": "17%"}}}, "atoms_in_the_cell": {"Al": 8, "B": 26, "Mg": 7, "O": 58}, "density_g_per_cm3": 2.375, "youngs_modulus_gpa": 55.504, "mean_coordination": 3.683, "mean_bond_length_angstrom": 1.636, "formation_energy_ev_per_atom": -2.751, "bulk_modulus_gpa": 56.942, "shear_modulus_gpa": 20.748, "failures": [], "structure_from_the_learned_potential": {"cubic_cell_side_angstrom": 10.374, "positions_angstrom": {"Al": [[1.878, 5.078, 10.179], [0.934, 7.586, 8.613], [0.832, 1.157, 4.923], [7.424, 8.191, 1.67], [9.855, 8.774, 3.69], [5.479, 0.237, 9.871], [8.495, 3.746, 8.16], [6.505, 4.851, 5.555]], "B": [[8.581, 2.562, 3.039], [6.677, 8.264, 9.038], [2.845, 6.599, 1.825], [1.735, 0.934, 2.313], [4.156, 6.842, 6.223], [3.416, 8.094, 8.166], [7.884, 8.792, 5.526], [1.048, 2.755, 0.687], [2.278, 8.849, 3.058], [4.561, 2.018, 8.04], [6.201, 2.758, 6.601], [0.398, 3.463, 6.5], [9.569, 1.783, 9.651], [0.322, 10.132, 9.396], [4.19, 10.186, 4.167], [9.73, 4.773, 3.758], [2.633, 3.631, 7.647], [5.162, 9.863, 2.043], [6.694, 6.95, 6.81], [6.958, 1.95, 1.319], [1.172, 9.968, 7.138], [8.482, 0.597, 4.523], [3.646, 4.505, 2.711], [5.526, 3.766, 1.188], [9.671, 5.971, 8.982], [7.538, 5.724, 2.985]], "Mg": [[4.948, 2.226, 3.862], [7.001, 5.861, 10.262], [9.547, 6.223, 6.094], [2.264, 4.86, 4.751], [2.73, 9.101, 0.377], [5.556, 9.864, 6.758], [2.247, 8.354, 5.552]], "O": [[8.591, 5.173, 9.243], [3.063, 6.459, 5.583], [3.575, 9.144, 8.941], [8.217, 2.377, 1.752], [7.045, 3.713, 7.123], [8.906, 5.724, 3.225], [0.028, 2.347, 5.868], [2.592, 7.032, 8.363], [5.76, 1.672, 7.32], [3.327, 9.131, 4.1], [6.793, 8.282, 6.181], [2.393, 4.17, 8.813], [2.813, 7.93, 2.087], [6.178, 9.119, 2.476], [7.97, 1.734, 4.004], [1.952, 9.956, 2.162], [8.614, 2.155, 8.791], [3.591, 3.674, 3.76], [0.052, 2.766, 10.105], [4.614, 9.797, 0.799], [0.794, 0.339, 8.208], [6.26, 4.127, 0.155], [5.381, 6.193, 6.273], [1.161, 8.365, 3.847], [1.574, 3.919, 1.074], [5.866, 2.615, 1.963], [6.771, 0.997, 0.429], [0.284, 5.192, 4.656], [4.557, 0.405, 2.943], [7.641, 6.031, 6.298], [8.992, 8.112, 5.143], [1.706, 0.109, 5.995], [9.744, 6.897, 7.962], [3.754, 2.882, 7.363], [7.687, 10.16, 5.299], [6.265, 9.514, 8.655], [5.782, 3.171, 5.38], [2.869, 5.673, 2.861], [1.503, 1.534, 1.119], [7.124, 6.429, 1.887], [4.116, 8.124, 6.869], [6.706, 5.094, 3.835], [2.857, 6.31, 0.528], [8.927, 8.67, 2.297], [4.38, 1.423, 9.201], [7.126, 7.971, 10.292], [9.755, 0.462, 10.053], [4.435, 4.462, 1.615], [0.439, 6.066, 9.747], [4.683, 0.38, 5.252], [6.586, 7.121, 8.243], [9.787, 0.183, 4.266], [1.727, 1.537, 3.516], [9.862, 4.264, 7.136], [0.828, 8.924, 9.809], [9.536, 3.44, 3.437], [1.787, 3.809, 6.515], [1.031, 8.609, 7.099]]}}, "structure_relaxed_by_dft": {"cubic_cell_side_angstrom": 10.371, "positions_angstrom": {"Al": [[1.867, 5.081, 10.18], [0.936, 7.581, 8.613], [0.823, 1.171, 4.914], [7.423, 8.182, 1.663], [9.857, 8.781, 3.677], [5.442, 0.21, 9.865], [8.487, 3.751, 8.158], [6.506, 4.844, 5.545]], "B": [[8.585, 2.561, 3.023], [6.667, 8.252, 9.032], [2.834, 6.602, 1.834], [1.748, 0.937, 2.309], [4.162, 6.847, 6.209], [3.426, 8.075, 8.168], [7.885, 8.791, 5.523], [1.044, 2.761, 0.699], [2.289, 8.851, 3.07], [4.561, 2.019, 8.041], [6.204, 2.75, 6.592], [0.395, 3.477, 6.493], [9.55, 1.786, 9.667], [0.326, 10.135, 9.408], [4.198, 10.194, 4.186], [9.746, 4.762, 3.751], [2.635, 3.641, 7.653], [5.163, 9.847, 2.054], [6.694, 6.939, 6.802], [6.941, 1.937, 1.309], [1.168, 9.98, 7.14], [8.476, 0.609, 4.521], [3.63, 4.498, 2.695], [5.512, 3.771, 1.171], [9.66, 5.973, 8.975], [7.552, 5.714, 2.982]], "Mg": [[4.948, 2.232, 3.845], [6.997, 5.864, 10.26], [9.55, 6.24, 6.081], [2.276, 4.863, 4.747], [2.734, 9.067, 0.396], [5.595, 9.884, 6.751], [2.247, 8.359, 5.558]], "O": [[8.577, 5.177, 9.24], [3.068, 6.463, 5.568], [3.588, 9.106, 8.972], [8.204, 2.349, 1.742], [7.056, 3.706, 7.104], [8.921, 5.721, 3.229], [0.021, 2.367, 5.851], [2.588, 7.015, 8.338], [5.767, 1.667, 7.327], [3.325, 9.145, 4.12], [6.797, 8.279, 6.184], [2.367, 4.159, 8.825], [2.85, 7.931, 2.115], [6.17, 9.085, 2.481], [7.974, 1.752, 4.008], [1.96, 9.952, 2.163], [8.603, 2.157, 8.792], [3.593, 3.671, 3.751], [0.025, 2.774, 10.137], [4.598, 9.783, 0.816], [0.79, 0.349, 8.218], [6.243, 4.13, 0.13], [5.386, 6.193, 6.26], [1.162, 8.361, 3.851], [1.564, 3.932, 1.088], [5.859, 2.628, 1.955], [6.731, 0.976, 0.43], [0.292, 5.164, 4.675], [4.583, 0.407, 2.96], [7.647, 6.025, 6.286], [8.998, 8.115, 5.133], [1.692, 0.125, 5.993], [9.74, 6.903, 7.955], [3.781, 2.92, 7.377], [7.682, 10.162, 5.294], [6.256, 9.505, 8.647], [5.771, 3.163, 5.373], [2.84, 5.662, 2.856], [1.529, 1.541, 1.111], [7.137, 6.418, 1.88], [4.12, 8.127, 6.867], [6.726, 5.07, 3.829], [2.826, 6.335, 0.526], [8.924, 8.668, 2.288], [4.353, 1.396, 9.183], [7.118, 7.963, 10.289], [9.747, 0.46, 10.064], [4.413, 4.466, 1.591], [0.435, 6.068, 9.742], [4.686, 0.392, 5.275], [6.583, 7.105, 8.239], [9.782, 0.192, 4.254], [1.732, 1.537, 3.515], [9.863, 4.275, 7.147], [0.838, 8.92, 9.815], [9.553, 3.437, 3.395], [1.795, 3.808, 6.513], [1.042, 8.615, 7.109]]}}, "run_times": ["melt and quench on the learned potential PET-MAD-S 1.6 (with VASP's single points, to correct its pressure), 6 runs (97 to 102 atoms): 4,592 to 4,850 s each on 4 vCPUs (AMD EPYC).", "r²SCAN+rVV10 relaxation in VASP, 6 runs (97 to 102 atoms): 261 to 465 s each on 16 vCPUs (AMD EPYC).", "r²SCAN response to a field in VASP, 4 runs (97 to 102 atoms): 916 to 1,209 s each on 16 vCPUs (AMD EPYC).", "r²SCAN+rVV10 force constants in VASP, 4 runs (97 to 102 atoms): 454 to 2,286 s each on 16 vCPUs (AMD EPYC, Intel Xeon).", "r²SCAN+rVV10 elastic constants in VASP, 5 runs (97 to 102 atoms): 684 to 1,488 s each on 16 vCPUs (AMD EPYC, Intel Xeon).", "HSE06 levels in VASP, 4 runs (97 to 102 atoms): 78 to 155 s each on 16 vCPUs (AMD EPYC, Intel Xeon).", "r²SCAN optical spectrum in VASP, 4 runs (97 to 102 atoms): 231 to 374 s each on 16 vCPUs (AMD EPYC).", "r²SCAN response to a field in VASP (again, by damped steps, as the Born charges had missed their sum rule) (97 atoms): 844 s on 16 vCPUs (Intel Xeon).", "r²SCAN+rVV10 elastic constants in VASP, with no result: 898 s on 16 vCPUs (Intel Xeon)."]}